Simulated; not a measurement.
{"formula": "Os2OCl8", "space_group": "C2/m", "property": "a calculation that gave no result", "of": {"calculation": "a fit to the energies of spin orders", "settings": {"transition": "Néel"}}, "method": {"name": "a fit to the energies of spin orders, for the crystal as relaxed in r²SCAN+rVV10", "program": "The DFT code for the ground state"}, "notes": ["The remaining notes are on the crystal's structure and ground state.", "Without a U, the gap in r²SCAN+rVV10 of a compound with moments on an open d shell can be several times too narrow.", "The magnetic orders were compared without spin–orbit coupling, which is strong on Os, and can change which is lowest.", "r²SCAN+rVV10 can choose the wrong magnetic order, or give one to a crystal that really has none."], "caution": "The crystal's structure or ground state is in some doubt; see the notes after the results.", "structure": {"cell": {"a": 10.631, "b": 7.848, "c": 6.565, "beta": 96.78}, "sites": [["Os", "4i", 0.0748, 0, 0.2636], ["O", "2a", 0, 0, 0], ["Cl", "4i", 0.1382, 0, 0.6261], ["Cl", "4i", 0.2775, 0, 0.2006], ["Cl", "8j", 0.0721, 0.2906, 0.2797]], "relaxed_in": "r²SCAN+rVV10", "starting_structure": "a calculated one from the Alexandria database"}, "ground_state": {"method": "r²SCAN+rVV10", "program": "dft", "energy_above_hull_meV_per_atom": 25, "magnetic_order": "antiferromagnetic"}, "notes_on_the_results": {"notes": ["The calculation in r²SCAN+rVV10 gave no ordering temperature. The couplings were to be fitted to the energies of collinear orders. 14 runs were made, in cells of up to 22 atoms, of which 9 are left out, for moments that changed their sizes or directions. The k-meshes have 36 to 72 points. That leaves too few to fix the couplings, so there are no values. Spins that turn over or change size with their order don't follow a Heisenberg model.", "The remaining notes are on the crystal's structure and ground state.", "Another structure of this formula, one from Alexandria in space group P-1, lies 12 meV per atom below the crystal."]}, "run_times": {"this_calculation": ["r²SCAN+rVV10 single point, 23 runs (spin-polarised): from 5 s (22 atoms, 36 k-points) to 21 s (22 atoms, 45 k-points) on 16 vCPUs, summing to 4.9 min."]}}